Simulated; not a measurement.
{"formula": "Sr2NiIrO6", "space_group": "Fm-3m", "property": "electric field gradients and quadrupole couplings", "method": {"name": "r²SCAN+U (U = 2.4 eV on Ni)", "program": "our DFT code", "known_error": "In our tests on 74 crystals, none a known magnet or with a U, 83 quadrupole couplings lay typically 10% from the measured ones, but small ones can be far off, and in four salts with nearly degenerate d orbitals Fe's Mössbauer splittings were mostly 1.6 to 3 times too large."}, "notes": ["The gradients are for atoms at rest. Vzz is the tensor's principal value of largest size. A coupling is the size of eQVzz/h, for the isotope's tabulated quadrupole moment Q (Stone, IAEA, INDC(NDS)-0833, 2021).", "Spin–orbit coupling is left out, which can move the gradients at and beside Ir. In our tests it moved some heavy elements' by next to nothing, and Bi's in Bi₂Se₃ by over half.", "The gradient at Ni is less sure than the known error says. In our repeats of gradients over 0.3 × 10²¹ V/m² that passed our other checks, our DFT code's and VASP's sizes differed by over a quarter at 17 of 48 sites of Ni and 12 of 44 of Ir, against 4% of all others.", "The remaining notes are on the crystal's structure and ground state.", "The magnetic orders were compared without spin–orbit coupling, which is strong on Ir, and can change which is lowest.", "r²SCAN+U can choose the wrong magnetic order, or give one to a crystal that really has none."], "caution": "The crystal's structure or ground state is in some doubt; see the notes after the results.", "structure": {"cell": {"a": 7.871}, "sites": [["Sr", "8c", 0.25, 0.25, 0.25], ["Ni", "4a", 0, 0, 0], ["Ir", "4b", 0.5, 0.5, 0.5], ["O", "24e", 0.2562, 0, 0]], "relaxed_in": "r²SCAN+U (U = 2.4 eV on Ni)", "starting_structure": "a calculated one from the Open Quantum Materials Database"}, "values": {"sites": {"Sr": {"Vzz_1e21_V_per_m2": 0.188, "asymmetry": 0.0, "isotope": "87Sr", "quadrupole_coupling_size_MHz": 1.38, "highest_NQR_line_MHz": 0.231}, "Ni": {"Vzz_1e21_V_per_m2": -0.145, "asymmetry": 0.0, "isotope": "61Ni", "quadrupole_coupling_size_MHz": 0.569, "highest_NQR_line_MHz": 0.285}, "Ir": {"Vzz_1e21_V_per_m2": null}, "O": {"Vzz_1e21_V_per_m2": 10.0, "asymmetry": 0.0, "Vzz_axis": "along ⟨100⟩ (along its bonds to Ir and Ni)", "isotope": "17O", "quadrupole_coupling_size_MHz": 6.19, "highest_NQR_line_MHz": 1.86}}}, "ground_state": {"method": "r²SCAN+U", "program": "our DFT code", "energy_above_hull_meV_per_atom": 8, "magnetic_order": "antiferromagnetic"}, "notes_on_the_results": {"notes": ["In 10²¹ V/m², Vzz comes out as +0.97 (asymmetry 0.00) at Ir. That isn't given as a value, since this run lacks the harder PAW data that we use for that element.", "Among the atoms of O, Vzz lies along 3 different directions.", "By Löwdin's projections, O's p orbital along the axis of Vzz holds 1.52 electrons, and the two across it 1.73 each on average. These counts move charge from anions to cations, so they compare only between sites with like neighbours, and to about 0.03 electron. In our tests such counts followed large changes of a gradient, but not always those of about 10%.", "The gradients are those of the magnetic state, whose order, uneven filling of the orbitals or slight distortion can give a site a gradient or an asymmetry that the structure's symmetry forbids. Where it makes a site's atoms differ, the largest is given. Vzz runs from +9.5 to +10.0 at O and from +0.10 to +0.19 at Sr. An NQR line leaves out the hyperfine field of that order, which would split it.", "The remaining notes are on the crystal's structure and ground state.", "The crystal lies 8 meV per atom above another structure of this formula, one from the Materials Project in space group I4/m.", "In its magnetic order, a distortion shifts atoms by up to 0.01 Å, which is averaged out in the structure that is given.", "The crystal has moments on Ir, which has no U, and in our tests on such compounds the gap in r²SCAN+U was typically a third of HSE06's."]}, "run_times": {"this_property": ["Our DFT code, r²SCAN+U single point with electric field gradients (40 atoms, 128 k-points, spin-polarised): 54 s on 16 vCPUs (AMD EPYC).", "Our DFT code, r²SCAN+U single point (40 atoms, 128 k-points, spin-polarised): 52 s on 16 vCPUs (AMD EPYC).", "Together these used 28 vCPU-minutes."]}}